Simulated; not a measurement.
{"formula": "Ba6Sr3Pd", "space_group": "R-3m", "property": "relaxed structure and formation energy", "method": {"name": "r²SCAN", "program": "dft", "known_error": "On alloys and other crystals with few anions or none in our tests, it missed measured formation enthalpies by 0.05 eV per atom and volumes by 1.5% on average. Its competing phases and elements may have used any of our builds. Put on one zero, their energies agreed within 0.13 meV per atom in nine of ten, but about one magnetic run in fifty ended in another state."}, "notes": ["A learned potential took the relaxation's first steps, and DFT finished it. No distortion of lower symmetry was looked for, except any that an order of spins or orbitals brings, so the crystal may be unstable against one.", "The hull is built from a list of measured and predicted phases of these elements, in the same method. Most of those were relaxed by a learned potential and then loosely by DFT, which in a few left the potential's cell as it was.", "In our tests the cohesive energies of 22 transition metals missed by 0.4 eV per atom on average, and a compound carries its elements' errors in proportion.", "The states at the Fermi level are averaged over about 0.1 eV.", "A label such as Ba1 counts that element's sites, in the structure's order.", "The formation energy is relative to bcc Ba, fcc Sr (ferromagnetic in r²SCAN, unlike the real metal; the moments lower that metal by about 8 meV per Sr atom) and fcc Pd (ferromagnetic in r²SCAN, unlike the real metal; the moments lower that metal by about 10 meV per Pd atom).", "Our list of phases has no other structure of this formula, so none was compared."], "caution": "Some of these results are doubtful; see the notes after them.", "structure": {"cell": {"a": 13.537, "c": 22.003}, "sites": [["Ba", "18h", 0.1092, 0.8908, 0.0828], ["Ba", "18h", 0.1093, 0.8907, 0.4151], ["Sr", "18h", 0.1084, 0.8916, 0.7526], ["Pd", "3a", 0, 0, 0], ["Pd", "3b", 0, 0, 0.5]], "relaxed_in": "r²SCAN", "before_relaxation": {"source": "a calculated one from the Alexandria database", "space_group": "R-3m", "cell": {"a": 13.389, "c": 22.071}, "sites": [["Ba", "18h", 0.11, 0.89, 0.0833], ["Ba", "18h", 0.1099, 0.8901, 0.4155], ["Sr", "18h", 0.1091, 0.8909, 0.7521], ["Pd", "3a", 0, 0, 0], ["Pd", "3b", 0, 0, 0.5]]}}, "values": {"formation_energy_eV_per_atom": -0.165, "energy_above_hull_meV_per_atom": 0, "cohesive_energy_eV_per_atom": 2.34, "band_gap_eV": 0.0, "states_at_fermi_level_per_eV_per_atom": 0.93, "unenhanced_sommerfeld_coefficient_mJ_per_K2_per_mol_of_atoms": 2.19, "density_g_per_cm3": 3.4, "volume_Å3_per_atom": 58.2, "magnetic_order": "none", "kind_of_order_is_decided_in_this_method": false, "dimensions_of_bonding": 3, "is_polar": false, "nearest_neighbours_Å": {"Ba–Pd": 3.14, "Sr–Sr": 4.4}, "neighbours": {"Ba1": "1 Pd at 3.14 Å, 5 Sr (2 at 4.43, 2 at 4.57 and 1 at 4.60 Å) and 7 Ba at 4.43 to 4.59 Å", "Ba2": "1 Pd at 3.17 Å, 8 Ba at 4.44 to 4.59 Å and 4 Sr (2 at 4.49 and 2 at 4.55 Å)", "Sr": "3 Sr (2 at 4.40 and 1 at 4.48 Å) and 9 Ba at 4.43 to 4.60 Å [anticuboctahedron]", "Pd1": "6 Ba at 3.14 Å [octahedron]", "Pd2": "6 Ba at 3.17 Å [octahedron]"}, "lowest_mixture_of_other_formulas": [{"formula": "Ba13Sr2", "space_group": "P-1", "share_of_atoms": 0.522, "formation_energy_eV_per_atom": -0.022, "structure_is_from": "Alexandria"}, {"formula": "Ba2SrPd", "space_group": "Immm", "share_of_atoms": 0.296, "formation_energy_eV_per_atom": -0.367, "structure_is_from": "Alexandria"}, {"formula": "Sr6Pd", "space_group": "Pnma", "share_of_atoms": 0.183, "formation_energy_eV_per_atom": -0.217, "structure_is_from": "Alexandria"}], "energy_above_that_mixture_meV_per_atom": -5}, "notes_on_the_results": {"notes": ["The relaxed crystal is itself among the listed phases, one from Alexandria.", "No moments are counted, by the atomic spheres and the net moment, but the run that gives its energy is spin-polarised, which the real crystal may not be. Its spin density's absolute value adds up to 0.50 μB per atom. Other results here may be for a state without spin. A rougher run with a net moment of 2 μB held in the primitive cell lay 30 meV per atom lower, so a state with moments probably lies lower. In the run that had moments, the largest on an atom was 0.01 μB."]}, "run_times": {"relaxation_and_ground_state": ["The learned potential PET-MAD, first guess at the structure, which DFT may not use (20 atoms): 13 s on 4 vCPUs (AMD EPYC).", "r²SCAN single point, 2 runs (20 atoms): 20 s (32 k-points, light settings) and 60 s (9 k-points, spin-polarised) on 4 vCPUs (AMD EPYC).", "r²SCAN single point, 2 runs (20 atoms, 32 k-points, spin-polarised, light settings): 27 to 42 s each on 16 vCPUs (AMD EPYC).", "r²SCAN relaxation, 4 runs (20 atoms): from 22 s (80 k-points, 2 steps) to 77 s (50 k-points, spin-polarised, 5 steps) on 16 vCPUs (AMD EPYC), summing to 3.3 min.", "r²SCAN single point with band energies, 3 runs (20 atoms, bands at 42 k-points): from 36 s (50 k-points) to 87 s (80 k-points, spin-polarised) on 16 vCPUs (AMD EPYC), summing to 2.9 min.", "Together these used 2.1 vCPU-hours."]}}